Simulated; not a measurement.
{"formula": "AuZr2O2", "space_group": "I4/mmm", "property": "Bader charges", "method": {"name": "r²SCAN, with Bader's analysis of the density", "program": "our DFT code", "known_error": "In our tests on over 100 crystals, our DFT code's and VASP's mean charges of an element differed by 0.01 e in the median, and by about 0.3 e at most, in perchlorates, where our DFT code's match a calculation with all the electrons."}, "notes": ["A Bader charge is not an oxidation state: in a salt it's usually smaller, and in an alloy it also counts how the atoms share the space.", "Our own script averages the atoms' charges, and gives any maximum of the density on a bond between two like atoms of a non-metal or metalloid to those atoms.", "Electrons between the atoms, as in an electride, count as an atom's unless the density has a maximum there.", "The values leave out spin–orbit coupling."], "values": {"mean_charges_e": {"Au": -1.33, "Zr": 2.03, "O": -1.37}, "mean_basin_volumes_Å3": {"Au": 27.2, "Zr": 12.8, "O": 10.9}}, "structure": {"cell": {"a": 3.752, "c": 10.575}, "sites": [["Au", "2a", 0, 0, 0], ["Zr", "4e", 0, 0, 0.3519], ["O", "4d", 0, 0.5, 0.25]], "relaxed_in": "r²SCAN", "starting_structure": "a calculated one from the Alexandria database"}, "ground_state": {"method": "r²SCAN", "program": "our DFT code", "energy_above_hull_meV_per_atom": 117, "magnetic_order": "none"}, "run_times": {"this_property": ["Our DFT code, r²SCAN single point with Bader charges (5 atoms, 1,200 k-points): 10 s on 4 vCPUs (AMD EPYC)."]}}